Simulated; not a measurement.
{"formula": "Co2MnO6", "space_group": "Cmce", "property": "a calculation that gave no result", "of": {"calculation": "magnetocrystalline anisotropy", "settings": {"functional": "r2SCAN", "self-consistent": false}}, "method": {"name": "magnetocrystalline anisotropy, for the crystal as relaxed in r²SCAN+U+rVV10 (U = 2.3 eV on Co and 1.7 eV on Mn)", "program": "dft"}, "notes": ["The remaining notes are on the crystal's structure and ground state.", "In our tests on oxides, the gap in r²SCAN with a U missed measured ones by 0.5 eV on average, and was about as often too wide as too narrow.", "r²SCAN+U+rVV10 can choose the wrong magnetic order, or give one to a crystal that really has none."], "caution": "The crystal's structure or ground state is in some doubt; see the notes after the results.", "structure": {"cell": {"a": 8.486, "b": 4.877, "c": 8.888}, "sites": [["Co", "8d", 0.3334, 0, 0], ["Mn", "4a", 0, 0, 0], ["O", "8f", 0, 0.1626, 0.3943], ["O", "16g", 0.1683, 0.1682, 0.1053]], "relaxed_in": "r²SCAN+U+rVV10 (U = 2.3 eV on Co and 1.7 eV on Mn)", "starting_structure": "a calculated one from the Materials Project"}, "ground_state": {"method": "r²SCAN+U+rVV10", "program": "dft", "energy_above_hull_meV_per_atom": 168, "magnetic_order": "ferrimagnetic", "kind_of_order_is_decided_in_this_method": false}, "notes_on_the_results": {"notes": ["The anisotropy is not settled, since the spins' response to spin–orbit coupling comes out unstable. An unstable response may be the method's fault, or the calculated collinear order may be no minimum.", "The remaining notes are on the crystal's structure and ground state.", "The magnetic order is undecided, since the lowest states are too close to rank with confidence.", "The gap depends on the order: in r²SCAN+U+rVV10 and on the same k-points, another state, with opposed spins and no net moment, has a gap that is 0.06 eV wider."]}, "run_times": {"this_calculation": ["r²SCAN single point with force-theorem magnetic anisotropy, stopped by an error, 3 runs (18 atoms, 75 k-points, spin-polarised): 52 to 66 s each on 16 vCPUs, summing to 3.0 min."]}}